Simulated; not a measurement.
{"formula": "Na2MgNiF6", "space_group": "P2_1/c", "property": "orbital make-up of the electronic states", "method": {"name": "r²SCAN+U (U = 2.4 eV on Ni), with Löwdin's projections of the states", "program": "our DFT code", "known_error": "In our tests on eleven compounds of Cr to Ni, VASP's U, which acts on other orbitals than our DFT code's, gave the d states 1 to 9 points more of the valence edge, in one made the lowest empty state another band's, and moved the d states' centre up by up to 0.4 eV and the anion's p down by up to 0.6 in the five where those were compared, while another choice of orbitals often changes a share by 10 to 60% of itself."}, "notes": ["Our DFT code projects the states on free atoms' orbitals, made orthogonal by Löwdin's method, and our own script averages over energy, so counts and shares are approximate.", "A shell's centre is the mean energy of the middle 80% of its filled states, over all its element's atoms, and its marks are the means around their 10% and 90% points. Its count includes its share of the bonds, so a formally empty shell has one too.", "What a shell has below the lowest energy that is counted, as in the 2s bands of N, O and F, is left out, so its count can be short.", "Energies are from the valence-band top, and states are counted down to −12 eV. A shell may have gaps between its marks, so its centre is a mean and needn't be a level. Weight in a distant band can pull a mark far out, and the centre too.", "The U lowers the filled states of the shell that it acts on and raises the empty ones, so these figures depend on its size.", "The shares of the highest filled and the lowest empty state are means over any states that are degenerate with them. Those within 0.3 eV can differ, since a flatter band nearby can outweigh that state.", "The rest of the states lies in shells that aren't named, such as most elements' outer s, or in no orbital, as between the atoms. Most metals' empty p shells aren't projected on, so their neighbours' counts and shares take in part of that weight.", "The remaining notes are on the crystal's structure and ground state.", "In our tests on five chlorides and bromides, the gap in r²SCAN with a U was up to 1.5 eV too narrow. We have tested no fluoride, whose gap may be several eV too narrow.", "r²SCAN+U can choose the wrong magnetic order, or give one to a crystal that really has none."], "caution": "The crystal's structure or ground state is in some doubt; see the notes after the results.", "values": {"filled_shells": {"Ni 3d": {"electrons_per_atom": 8.1, "centre_eV": -1.38, "lower_mark_eV": -4.4, "upper_mark_eV": -0.1}, "F 2p": {"electrons_per_atom": 5.8, "centre_eV": -2.61, "lower_mark_eV": -4.2, "upper_mark_eV": -1.3}}, "shares_within_0.3_eV_of_the_valence_band_top_percent": {"Ni 3d": 75, "F 2p": 25, "the rest": 1}, "shares_within_0.3_eV_of_the_conduction_band_bottom_percent": {"Ni 3d": 89, "F 2p": 8, "the rest": 2}, "shares_of_the_highest_filled_state_percent": {"Ni 3d": 73, "F 2p": 26}, "shares_of_the_lowest_empty_state_percent": {"Ni 3d": 89, "F 2p": 7, "the rest": 4}}, "structure": {"cell": {"a": 5.326, "b": 5.509, "c": 9.303, "beta": 124.8}, "sites": [["Na", "4e", 0.2658, 0.0565, 0.75], ["Mg", "2a", 0, 0, 0], ["Ni", "2d", 0.5, 0, 0.5], ["F", "4e", 0.148, 0.0333, 0.2482], ["F", "4e", 0.2493, 0.7042, 0.0526], ["F", "4e", 0.3511, 0.2003, 0.052]], "relaxed_in": "r²SCAN+U (U = 2.4 eV on Ni)", "starting_structure": "a calculated one from the Alexandria database"}, "ground_state": {"method": "r²SCAN+U", "program": "our DFT code", "energy_above_hull_meV_per_atom": 3, "magnetic_order": "antiferromagnetic", "kind_of_order_is_decided_in_this_method": false}, "notes_on_the_results": {"notes": ["The remaining notes are on the crystal's structure and ground state.", "The magnetic order is undecided, since the lowest states are too close to rank with confidence.", "The gap depends on the order: in r²SCAN+U and on the same k-points, another state, with a net moment of 2.0 μB per formula unit, has a gap that is 0.08 eV narrower."]}, "run_times": {"this_property": ["Our DFT code, r²SCAN+U single point with density of states (20 atoms, 100 k-points, 880-point k-mesh for the density of states, spin-polarised): 3.5 min on 16 vCPUs (Intel Xeon)."]}}